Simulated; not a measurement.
{"material": "amorphous SiO₂/largely crystalline HfO₂ with an oxide layer of 50% Al and 50% Na", "family": "dipole layers between amorphous silica and largely crystalline hafnia", "design": {"dopant": "Na", "codopant": "Al", "share": 50}, "added_cations_1e14_per_cm2": {"Al": 3.63, "Na": 3.63}, "method": "Learned potentials made this structure. NEP89 quenched the two films, and PET-MAD relaxed them, and then, with every mass set to 25 u, melted the middle of the stack at 5000 K, held it at 3200 K for 4.5 ps, cooled it to 1400 K in 9 ps and then to 100 K, and relaxed it. r²SCAN at 500 eV (PAW, Γ point, dipole correction) then relaxed it for up to 12 steps, towards 0.12 eV/Å. Atoms tagged 0 stayed where the potentials put them, and those tagged 2 moved as one body. The undoped stacks' and crystalline oxides' values were calculated beforehand in the DFT code, with the same PAW files. A threshold shift is the vacuum step of a blank, which is the same stack with a layer of HfO₂, less this stack's.", "check_against_measurements": "This method missed its check: for six elements, differences between mean shifts were 0.32 V off, where 0.25 was allowed and predicting no change gives 0.44. That supports a large change's direction, and not its size. The other quantities are unchecked. Measured with Al alone, in other stacks: +40 mV for each 10¹⁴/cm² (Suarez-Segovia et al., IEEE Electron Device Letters), and +0.12 V for 0.56 nm of its oxide (Zheng et al., IEEE Transactions on Electron Devices, 2022). No measured shift was compared for Na.", "limits": "There is no silicon channel, gate metal or fixed charge, and the layer was put at the interface by hand. The potentials have no explicit long-range electrostatics. PET-MAD's energies favour large dipoles more than r²SCAN's do, so it probably exaggerates differences between layers. The slab's free faces can set its gap. The melt's height is fixed by an assumed volume for each oxide, which the added thickness mostly repeats.", "note": "This is one small glass. Its step scatters from glass to glass by 0.6 to 1.2 V, depending on the layer, so only the mean of many is a prediction. A state's shares are as the DFT code divides it among the atoms, and another division would give other shares.", "zero_of_the_shifts": "The blank only adds HfO₂ to HfO₂, which should shift nothing, yet its vacuum step lies 0.26 ± 0.05 V from that of the stack with no layer, for an unknown cause. So the zero of these shifts is unsure by about that much, and those from the blank were mostly more negative than the measured ones.", "threshold_shift_of_all_cells_V": {"mean": -0.811, "standard_error": 0.077, "cells": 125, "mean_from_the_stack_with_no_layer": -0.545}, "r2SCAN": {"vacuum_step_hafnia_less_silica_eV": 0.165, "slab_gap_eV": 3.679, "highest_filled_state_shares": {"O": 0.95, "Si": 0.0, "Hf": 0.04, "Al": 0.0, "Na": 0.0}, "lowest_empty_state_shares": {"O": 0.67, "Si": 0.29, "Hf": 0.01, "Al": 0.01, "Na": 0.03}, "threshold_shift_V": -2.006, "largest_force_left_eV_per_angstrom": 0.099, "dopants": {"Al": {"effective_coordination_number": 4.16, "oxygen_bond_angstrom": 1.783, "share_of_its_oxygens_on_Si": 0.25, "share_of_its_oxygens_on_Hf": 0.75}, "Na": {"effective_coordination_number": 4.43, "oxygen_bond_angstrom": 2.325, "share_of_its_oxygens_on_Si": 0.38, "share_of_its_oxygens_on_Hf": 0.69}}, "Si_O_Si_bridges": 44, "oxygens_on_one_Si": 7, "O_O_bonds": 0}, "structure_from_the_learned_potentials": {"cell_angstrom": [10.5, 10.5, 28.0], "elements": "O Si O Si O O Si Si O Si O Si O O O O Si O O O O Si Si O O O Si O O O O O Si O O O O Si O O O O Si O O Si Si Si O O O Si O O Si O O O O O O Si Si O O O O O Si Si Si Si O Hf O O Hf O O O Hf Hf O O O Hf O Hf O Hf O O Hf O O O O Hf O O O O O Hf Hf O O Hf Hf O O Hf Hf O Hf O O Hf O O O O O O O O Hf O Hf O Hf O O O O O O Hf O O O Hf Hf Hf O Al O O Na O O Na Na O Al O Na Al O Al", "tags": "0011100001111100010101111001100101010111011010111111001101100000000000111122222221121211112122221211111121212222222221211112222111221212111121111111111111111111", "positions_angstrom": [[10.264, 2.8, 5.282], [2.263, 7.018, 6.826], [4.311, 5.718, 12.299], [6.784, 0.394, 12.359], [4.325, 7.5, 10.323], [3.798, 2.827, 8.071], [10.419, 5.594, 7.322], [8.931, 3.667, 5.79], [3.517, 6.931, 5.823], [4.966, 7.13, 11.771], [6.758, 1.932, 9.656], [3.6, 2.519, 9.652], [7.573, 4.039, 11.284], [4.373, 1.108, 9.891], [2.628, 7.058, 8.407], [5.298, 7.05, 7.647], [6.586, 6.3, 8.239], [7.458, 9.978, 13.478], [7.691, 7.498, 8.304], [8.742, 6.334, 10.417], [1.378, 5.684, 6.643], [9.973, 0.943, 12.183], [4.339, 8.414, 14.275], [9.241, 2.557, 9.814], [0.17, 0.133, 10.954], [4.754, 1.205, 6.13], [3.985, 2.627, 6.467], [6.444, 10.204, 10.867], [0.27, 2.345, 12.238], [5.816, 10.239, 8.1], [1.142, 0.468, 5.912], [3.139, 7.442, 14.726], [9.658, 3.0, 8.352], [2.736, 1.543, 12.956], [2.437, 2.69, 5.918], [2.276, 4.007, 12.369], [10.167, 6.987, 8.098], [7.351, 5.609, 10.869], [4.083, 3.882, 10.431], [4.187, 9.998, 14.662], [7.506, 3.908, 5.004], [1.747, 8.549, 10.398], [5.85, 0.541, 9.57], [3.308, 9.922, 7.222], [8.258, 1.385, 11.798], [5.055, 7.336, 6.06], [0.559, 9.514, 9.825], [9.051, 7.395, 9.185], [6.327, 5.576, 9.638], [5.626, 1.379, 12.786], [9.6, 8.767, 9.788], [3.23, 4.873, 11.42], [1.452, 8.335, 6.318], [1.031, 9.946, 8.318], [2.736, 7.334, 9.959], [2.153, 2.256, 10.371], [5.306, 8.948, 5.836], [2.28, 5.957, 10.684], [6.587, 6.684, 11.87], [5.923, 6.235, 5.194], [10.247, 4.506, 8.504], [1.723, 9.815, 6.897], [6.281, 4.722, 5.766], [6.855, 5.044, 7.255], [4.933, 3.802, 5.838], [8.547, 2.899, 7.173], [9.44, 5.187, 6.1], [0.447, 2.175, 7.767], [0.943, 2.064, 6.197], [4.836, 10.209, 6.794], [1.872, 2.479, 11.984], [7.868, 2.569, 10.638], [1.905, 7.585, 17.224], [9.222, 0.475, 18.389], [0.654, 6.191, 22.932], [0.649, 8.632, 22.994], [9.404, 2.244, 22.571], [2.4, 6.24, 20.974], [4.15, 6.19, 22.931], [2.401, 0.992, 20.99], [2.4, 7.486, 22.563], [3.953, 3.49, 16.905], [8.041, 2.19, 18.676], [9.4, 8.965, 21.181], [1.943, 10.346, 17.465], [5.903, 2.244, 22.571], [5.108, 3.297, 15.147], [5.993, 1.695, 18.739], [2.839, 5.206, 16.844], [2.468, 6.284, 18.814], [5.898, 6.244, 20.973], [9.69, 8.897, 17.97], [0.653, 4.827, 21.456], [2.401, 3.71, 21.174], [7.652, 8.633, 22.996], [0.651, 3.389, 22.99], [7.425, 10.256, 19.275], [9.401, 7.488, 22.564], [0.257, 2.132, 18.382], [0.573, 10.285, 19.44], [7.29, 7.415, 19.075], [4.472, 10.313, 19.297], [4.051, 4.908, 19.324], [9.328, 7.285, 19.095], [4.151, 10.079, 21.472], [2.966, 2.097, 15.824], [9.404, 6.24, 20.977], [9.209, 5.673, 15.758], [7.652, 10.08, 21.474], [5.903, 3.715, 21.176], [7.652, 0.947, 22.949], [2.402, 2.242, 22.572], [0.651, 10.079, 21.472], [9.405, 3.71, 21.172], [7.654, 4.827, 21.453], [0.654, 0.945, 22.948], [4.149, 8.631, 22.992], [9.47, 3.868, 18.609], [4.152, 0.945, 22.947], [5.873, 3.671, 17.818], [7.721, 1.89, 14.599], [9.031, 3.708, 16.665], [3.732, 2.246, 18.495], [5.902, 8.969, 21.184], [7.655, 3.389, 22.986], [5.902, 0.996, 20.99], [5.9, 7.487, 22.563], [7.642, 4.758, 14.797], [5.788, 8.804, 18.88], [6.094, 6.094, 16.879], [4.151, 4.826, 21.455], [2.4, 8.965, 21.181], [4.358, 7.352, 18.858], [9.402, 0.991, 20.991], [0.886, 7.598, 19.4], [7.649, 6.192, 22.927], [0.546, 5.964, 15.155], [2.009, 1.23, 18.86], [7.753, 4.797, 19.396], [5.909, 1.316, 16.881], [4.15, 3.388, 22.988], [7.132, 3.153, 15.891], [4.191, 1.488, 14.307], [5.928, 5.639, 18.76], [9.924, 0.293, 13.627], [1.026, 8.913, 18.126], [9.142, 0.454, 16.405], [0.733, 4.796, 19.341], [4.07, 10.209, 16.878], [9.507, 5.892, 17.751], [6.04, 8.974, 16.99], [0.713, 1.507, 15.759], [5.462, 5.415, 14.404], [8.294, 7.421, 15.593], [6.638, 7.586, 16.136], [4.529, 8.4, 12.629], [7.815, 7.815, 13.449], [2.061, 6.555, 15.798], [5.736, 7.682, 14.637], [8.519, 0.38, 14.756]]}, "structure_after_r2SCAN": {"cell_angstrom": [10.5, 10.5, 28.0], "elements": "O Si O Si O O Si Si O Si O Si O O O O Si O O O O Si Si O O O Si O O O O O Si O O O O Si O O O O Si O O Si Si Si O O O Si O O Si O O O O O O Si Si O O O O O Si Si Si Si O Hf O O Hf O O O Hf Hf O O O Hf O Hf O Hf O O Hf O O O O Hf O O O O O Hf Hf O O Hf Hf O O Hf Hf O Hf O O Hf O O O O O O O O Hf O Hf O Hf O O O O O O Hf O O O Hf Hf Hf O Al O O Na O O Na Na O Al O Na Al O Al", "tags": "0011100001111100010101111001100101010111011010111111001101100000000000111122222221121211112122221211111121212222222221211112222111221212111121111111111111111111", "positions_angstrom": [[10.264, 2.8, 5.282], [2.263, 7.018, 6.826], [4.37, 5.64, 12.264], [6.84, 0.255, 12.327], [4.366, 7.418, 10.285], [3.798, 2.827, 8.071], [10.419, 5.594, 7.322], [8.931, 3.667, 5.79], [3.517, 6.931, 5.823], [5.018, 7.052, 11.738], [6.771, 1.893, 9.666], [3.611, 2.482, 9.655], [7.606, 3.978, 11.271], [4.386, 1.072, 9.875], [2.628, 7.058, 8.407], [5.298, 7.05, 7.647], [6.586, 6.3, 8.239], [7.544, 9.767, 13.358], [7.691, 7.498, 8.304], [8.768, 6.274, 10.376], [1.378, 5.684, 6.643], [10.02, 0.879, 12.16], [4.418, 8.211, 14.22], [9.244, 2.518, 9.795], [0.229, 0.12, 10.912], [4.754, 1.205, 6.13], [3.985, 2.627, 6.467], [6.488, 10.118, 10.81], [0.306, 2.283, 12.248], [5.816, 10.239, 8.1], [1.142, 0.468, 5.912], [3.227, 7.207, 14.623], [9.658, 3.0, 8.352], [2.779, 1.458, 12.971], [2.437, 2.69, 5.918], [2.323, 3.942, 12.38], [10.167, 6.987, 8.098], [7.384, 5.539, 10.842], [4.104, 3.84, 10.418], [4.249, 9.78, 14.63], [7.506, 3.908, 5.004], [1.78, 8.512, 10.389], [5.865, 0.505, 9.581], [3.308, 9.922, 7.222], [8.309, 1.293, 11.765], [5.055, 7.336, 6.06], [0.592, 9.476, 9.823], [9.054, 7.381, 9.19], [6.36, 5.52, 9.61], [5.665, 1.214, 12.746], [9.627, 8.736, 9.803], [3.253, 4.817, 11.42], [1.452, 8.335, 6.318], [1.031, 9.946, 8.318], [2.767, 7.288, 9.967], [2.176, 2.214, 10.387], [5.306, 8.948, 5.836], [2.305, 5.909, 10.684], [6.633, 6.627, 11.816], [5.923, 6.235, 5.194], [10.247, 4.506, 8.504], [1.723, 9.815, 6.897], [6.281, 4.722, 5.766], [6.855, 5.044, 7.255], [4.933, 3.802, 5.838], [8.547, 2.899, 7.173], [9.44, 5.187, 6.1], [0.447, 2.175, 7.767], [0.943, 2.064, 6.197], [4.836, 10.209, 6.794], [1.918, 2.407, 12.016], [7.892, 2.499, 10.651], [1.99, 7.263, 17.077], [9.332, 0.113, 18.257], [0.771, 5.786, 22.751], [0.766, 8.227, 22.812], [9.521, 1.84, 22.39], [2.517, 5.835, 20.792], [4.266, 5.784, 22.749], [2.518, 0.587, 20.808], [2.517, 7.081, 22.381], [4.039, 3.217, 16.908], [8.144, 1.821, 18.487], [9.517, 8.56, 20.999], [2.029, 9.994, 17.283], [6.02, 1.839, 22.39], [5.148, 3.058, 15.093], [6.092, 1.297, 18.583], [2.917, 4.918, 16.686], [2.57, 5.946, 18.649], [6.014, 5.839, 20.791], [9.788, 8.545, 17.826], [0.77, 4.422, 21.274], [2.518, 3.305, 20.993], [7.769, 8.228, 22.814], [0.768, 2.984, 22.809], [7.533, 9.884, 19.105], [9.518, 7.083, 22.382], [0.352, 1.761, 18.244], [0.707, 9.911, 19.269], [7.406, 7.031, 18.906], [4.589, 9.92, 19.121], [4.149, 4.507, 19.079], [9.447, 6.922, 18.948], [4.268, 9.674, 21.29], [3.036, 1.822, 15.84], [9.521, 5.835, 20.795], [9.328, 5.361, 15.597], [7.769, 9.675, 21.292], [6.02, 3.31, 20.995], [7.769, 0.542, 22.767], [2.519, 1.837, 22.39], [0.768, 9.674, 21.291], [9.522, 3.305, 20.991], [7.772, 4.422, 21.272], [0.772, 0.54, 22.767], [4.266, 8.226, 22.81], [9.586, 3.503, 18.438], [4.269, 0.54, 22.766], [6.005, 3.316, 17.686], [7.753, 1.631, 14.493], [9.109, 3.404, 16.5], [3.86, 1.871, 18.434], [6.019, 8.564, 21.003], [7.772, 2.984, 22.805], [6.019, 0.591, 20.808], [6.017, 7.082, 22.381], [7.726, 4.48, 14.631], [5.909, 8.418, 18.726], [6.214, 5.738, 16.7], [4.268, 4.421, 21.274], [2.517, 8.56, 20.999], [4.484, 6.965, 18.701], [9.519, 0.586, 20.809], [0.993, 7.24, 19.256], [7.766, 5.787, 22.745], [0.653, 5.682, 14.955], [2.113, 0.87, 18.694], [7.879, 4.432, 19.214], [5.937, 0.983, 16.714], [4.268, 2.983, 22.806], [7.209, 2.926, 15.778], [4.265, 1.287, 14.325], [6.058, 5.282, 18.598], [10.0, 0.135, 13.551], [1.12, 8.562, 17.982], [9.241, 0.109, 16.27], [0.858, 4.416, 19.156], [4.181, 9.86, 16.813], [9.648, 5.555, 17.58], [6.148, 8.629, 16.842], [0.971, 0.74, 15.573], [5.513, 5.164, 14.338], [8.404, 7.105, 15.452], [6.744, 7.255, 15.985], [4.56, 8.319, 12.573], [7.962, 7.626, 13.362], [2.153, 6.256, 15.65], [5.822, 7.44, 14.496], [8.576, 0.151, 14.667]]}, "run_times": ["melt and quench of 2 cells with the learned potential PET-MAD, 64 runs (160 atoms): 2,497 to 6,176 s each on 4 vCPUs (AMD EPYC, Intel Xeon).", "r²SCAN relaxation, 125 runs (160 atoms): 102 to 936 s each on 16 vCPUs (AMD EPYC, Intel Xeon).", "HSE06 single point, 4 runs (160 atoms): 386 to 855 s each on 16 vCPUs (AMD EPYC, Intel Xeon)."]}